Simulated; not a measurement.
{"formula": "FeInO2Cl2", "space_group": "Pmm2", "property": "band gap", "method": {"name": "HSE06, without phonons or spin–orbit coupling", "program": "dft", "known_error": "In our tests on 44 magnetic insulators of 3d metals, HSE06 missed the measured gap, mostly an edge of absorption, by 0.7 eV on average, and was usually too wide."}, "notes": ["Whether the gap is direct is judged in the zone of the magnetic cell, which is twice as large as the crystal's primitive cell and folds its bands.", "Excitations within a partly filled d shell can absorb light far below this gap.", "HSE06 with spin–orbit coupling isn't set up here for magnets.", "Spin–orbit coupling, which is left out, may change this gap.", "The remaining notes are on the crystal's structure and ground state.", "A non-collinear magnetic order, of which none was calculated, may be lower.", "r²SCAN+U+rVV10 can choose the wrong magnetic order, or give one to a crystal that really has none."], "values": {"band_gap_eV": 3.42, "gap_type": "indirect", "least_direct_gap_eV": 3.46, "band_gap_with_spin_orbit_eV": null, "sizes_of_the_largest_moments_within_atomic_spheres_μB": {"Fe": 4.0}}, "structure": {"cell": {"a": 3.424, "b": 3.912, "c": 8.004}, "sites": [["Fe", "1a", 0, 0, 0], ["In", "1d", 0.5, 0.5, 0.2415], ["O", "1b", 0, 0.5, 0.0619], ["O", "1c", 0.5, 0, 0.1539], ["Cl", "1b", 0, 0.5, 0.4688], ["Cl", "1c", 0.5, 0, 0.7893]], "relaxed_in": "r²SCAN+U+rVV10 (U = 2.5 eV on Fe)", "starting_structure": "a calculated one from the Open Quantum Materials Database"}, "ground_state": {"method": "r²SCAN+U+rVV10", "program": "dft", "energy_above_hull_meV_per_atom": 72, "band_gap_eV": 2.57, "magnetic_order": "antiferromagnetic"}, "run_times": {"this_property": ["HSE06 single point with band energies (12 atoms, 32 k-points, bands at 3 k-points, spin-polarised): 62 s on 16 vCPUs (Intel Xeon)."]}}